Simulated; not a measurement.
{"formula": "Rb2Au2ZrTe4", "space_group": "C222", "property": "electric field gradients and quadrupole couplings", "method": {"name": "r²SCAN+rVV10", "program": "dft", "known_error": "These runs use's own PAW data, which differ from the ground state's."}, "notes": ["The gradients are for atoms at rest. Vzz is the tensor's principal value of largest size. A coupling is the size of eQVzz/h, for the isotope's tabulated quadrupole moment Q (Stone, IAEA, INDC(NDS)-0833, 2021). A site's number counts its element's sites in the structure's order.", "Spin–orbit coupling is left out, which can move the gradients at and beside Au and Te. In our tests it moved some heavy elements' by next to nothing, and Bi's in Bi₂Se₃ by over half.", "The remaining notes are on the crystal's structure and ground state.", "The gap in r²SCAN+rVV10 is typically 20 to 30% too narrow, by our tests."], "caution": "Some of these results are doubtful; see the notes after them.", "structure": {"cell": {"a": 6.363, "b": 14.767, "c": 6.357}, "sites": [["Rb", "4k", 0.25, 0.25, 0.2529], ["Au", "2a", 0, 0, 0], ["Au", "2c", 0.5, 0, 0.5], ["Zr", "2b", 0, 0.5, 0], ["Te", "8l", 0.2496, 0.39, 0.7509]], "relaxed_in": "r²SCAN+rVV10", "starting_structure": "a calculated one from the Open Quantum Materials Database"}, "values": {"sites": {"Rb": {"Vzz_1e21_V_per_m2": -1.27, "asymmetry": 0.23, "isotope": "87Rb", "quadrupole_coupling_size_MHz": 4.09, "highest_NQR_line_MHz": 2.06}, "Au1": {"Vzz_1e21_V_per_m2": -9.16, "asymmetry": 0.41, "Vzz_axis": "along a", "isotope": "197Au", "quadrupole_coupling_size_MHz": 121, "highest_NQR_line_MHz": 62.3}, "Au2": {"Vzz_1e21_V_per_m2": -9.13, "asymmetry": 0.41, "Vzz_axis": "along c", "isotope": "197Au", "quadrupole_coupling_size_MHz": 121, "highest_NQR_line_MHz": 62.1}, "Zr": {"Vzz_1e21_V_per_m2": 1.34, "asymmetry": 0.0, "isotope": "91Zr", "quadrupole_coupling_size_MHz": 5.7, "highest_NQR_line_MHz": 1.71}, "Te": {"Vzz_1e21_V_per_m2": 23.7, "asymmetry": 0.86}}}, "ground_state": {"method": "r²SCAN+rVV10", "program": "dft", "energy_above_hull_meV_per_atom": 3, "magnetic_order": "none"}, "notes_on_the_results": {"notes": ["By Löwdin's projections in the DFT code, Au1's d orbitals hold 9.76 electrons, and dxy + dx²−y² − (dxz + dyz)/2 − dz² is +0.03, with z along the axis of Vzz; Au2's d orbitals hold 9.76 electrons, and dxy + dx²−y² − (dxz + dyz)/2 − dz² is +0.03, with z along the axis of Vzz. These counts move charge from anions to cations, so they compare only between sites with like neighbours, and to about 0.03 electron. A positive imbalance makes Vzz more positive, but uneven p orbitals, which aren't counted, often outweigh it.", "The gradient at Au1 and Au2 is less sure than the known error says. Those of linear gold(I) were 11 to 38% too small, and those of square-planar gold(III) up to 1.9 mm/s off, most of all where the measured one is near zero.", "Where the asymmetry is near 1, Vzz's sign and axis say little."]}, "run_times": {"this_property": ["r²SCAN+rVV10 single point with electric field gradients (9 atoms, 144 k-points): 20 s on 4 vCPUs (Intel Xeon).", "r²SCAN+rVV10 single point (9 atoms, 144 k-points): 26 s on 4 vCPUs (AMD EPYC).", "Together these used 3.1 vCPU-minutes."]}}